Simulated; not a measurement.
{"fragment": "MoF6", "formula": "MoF6", "covered_by": "F*, 12 in the cell, or 10.7 a nm²", "face": "Mo(110)", "about": "Part of a network of reactions for the thermal atomic layer deposition of Mo on itself. The slab was cut from the crystal at rev-vdW-DF2's lattice (a = 3.149 Å), and is 6.7 Å thick, with its lowest 50% of atoms held. In rev-vdW-DF2's tests of this slab with Cl, CO and an adatom, a finer k-mesh than the energies' moved an energy of adsorption by up to 0.03 eV (1.5%), a wider cell (where the site was the same) by 0.02 eV (0.8%), and more held layers by 0.02 eV (0.9%), where the percentages are of those energies' mean size. ", "method": "Plane-wave PAW DFT in our DFT code. rev-vdW-DF2 made the structures and vibrations, from starts that learned potentials proposed, and r²SCAN+rVV10, optB88-vdW and RPBE are single points on those structures. optB88-vdW is close kin to rev-vdW-DF2, so their agreement shows little. RPBE has no dispersion, so it binds large fragments too weakly, to the slab and to each other. A star marks what is adsorbed. Energies are electronic, with no zero-point energy unless they say so. PET-MAD ran with D3 dispersion. The slab is Mo64, with its lowest 32 atoms held, in a cell of 1.12 nm² by 25 Å, with a dipole correction. Its k-mesh is 2×2 shifted for structures and 3×3 for energies, which are extrapolated from a Gaussian smearing of 0.2 eV. Each energy had a search for lower electronic states. rev-vdW-DF2's also tested for a magnet, and the other methods have spin only where it found one. In a bond or a structure the slab's atoms are marked (s) and the layer's (l), and z is from the slab's highest atom under the layer alone. Atoms count as bonded within 1.22 times the sum of their covalent radii plus 0.1 Å, and hollows of different stacking aren't told apart. Wavenumbers are with the slab held still, so by the reduced mass the stretch of a bond to one of its atoms is too low, by up to about half where that atom is much the lighter. The layer is held still too, so the stretch of a heavy atom's bond to one of its light atoms can be several times too low. The layer's copies are spectators, and whatever the equation names is added to them. Every structure has that same count, which stay whole on the slab but are arranged anew, and its energy is taken against the layer alone, as its own search arranged it, which needn't be the lowest way. What is added can squeeze the spectators into the rest of a small cell, which can cost more than on a wide face at this coverage. Only a metal atom that is added, bare or in a complex, may bond to spectators, and not if one of its ligands is their like. Any other bond to one counts as another species, and so as another step. Whether such a layer would form, or last at a process's temperature, isn't tested here.", "the_layer_alone_in_rev-vdW-DF2": {"copies_by_their_bonds": {"F to 3 Mo": 8, "F to 2 Mo": 4}}, "known_errors": ["Against 9 binding energies of H, O and small molecules on Ru, Rh and Ir, derived from measurements, the mean absolute error was 0.33 eV (29% of the mean size) in rev-vdW-DF2, 0.49 (43%) in r²SCAN+rVV10, 0.33 (29%) in optB88-vdW and 0.29 (25%) in RPBE. In rev-vdW-DF2, all of them were too strong. RPBE's error is mostly that of NH₃ and two alkanes, which it binds too weakly or not at all. In rev-vdW-DF2, 7 differences between them of over 0.2 eV (0.61 on average) were 25% off, and 100% had the right sign. So rev-vdW-DF2 missed our pass mark (0.2 eV and 25%, with differences under 50% off and 85% right in sign). Trends between faces are barely tested. No measured case had a halogen, a precursor or a large ligand, or was on Mo or a compound.", "In all 26 whole reactions that were checked against tabulated enthalpies (of metal halides, carbonyls and RuO₄), all four methods put the way from the gaseous precursor to the film too far uphill, by a mean 1.6 to 1.9 eV a molecule (47% to 57% of the mean size). Their spread doesn't show this error, and how it's shared among the steps is unknown.", "That check is of clean faces. Among spectators only two values were checked, water's binding among O on Ru and CO's barrier to burning among O on Rh (with 0.44 of a layer, against the measured 0.5), and the mean absolute error was 0.18 eV (20% of the mean size) in rev-vdW-DF2, 0.33 (37%) in r²SCAN+rVV10, 0.18 (21%) in optB88-vdW and 0.27 (30%) in RPBE. These are too few for a pass.", "A lower arrangement may exist. A fragment that is no step's reactant has seldom had such a start.", "Of 161 random states and tops on covered faces, a search twice as long from another seed found one lower by over 0.1 eV for 29 (18%), by 1.12 eV at most, and only a higher one for 25. It found one for 1 of the 2 that had none.", "In 14 random cases with no spin in the narrower cells, VASP's r²SCAN+rVV10 gave the saddles' heights over their two ends within 0.008 eV of this program's on average (1.0% of their mean size), and 0.04 eV at worst."], "search": "The learned potential PET-MAD relaxed 56 starts, and then 32 changes to the lowest. The starts brought the free molecule down onto the layer or into a hole in it, or took its poses from the clean face, so a lower form may lie behind a barrier. Another learned potential relaxed the lowest again. DFT relaxed 5 of the proposed structures.", "reaction": "MoF6(g) → MoF6*", "its_energy_eV": {"covered": {"rev-vdW-DF2": -1.7, "r²SCAN+rVV10": -2.42, "optB88-vdW": -1.93, "RPBE": -0.54, "range": "1.88 eV, 114% of their mean size (0.72 eV without RPBE)", "signs": "agree"}, "clean": {"rev-vdW-DF2": -2.59, "r²SCAN+rVV10": -3.37, "optB88-vdW": -2.81, "RPBE": -1.46}}, "rise_from_the_clean_face_eV": {"rev-vdW-DF2": 0.9, "r²SCAN+rVV10": 0.96, "optB88-vdW": 0.88, "RPBE": 0.92, "range": "0.08 eV, 9% of their mean size (0.08 eV without RPBE)", "signs": "agree"}, "in_rev-vdW-DF2": {"bonded": "F to 1 Mo (×2); F to 2 Mo", "bonded_on_the_clean_face": "Mo to 2 Mo; F to 1 Mo (×4)", "bonds_to_the_slab_Å": {"F3–Mo(s)": [2.15], "F5–Mo(s)": [2.25, 2.29], "F6–Mo(s)": [2.12]}, "own_bonds_Å": {"Mo1–F2": 1.82, "Mo1–F3": 1.99, "Mo1–F4": 1.85, "Mo1–F5": 2.17, "Mo1–F6": 2.09, "Mo1–F7": 1.86}, "bader_charge_e": -1.11, "bader_charges_e": {"Mo1": 2.58, "F2": -0.52, "F3": -0.68, "F4": -0.54, "F5": -0.71, "F6": -0.7, "F7": -0.55}, "work_function_eV": {"the_layer_alone": 5.59, "with_it": 6.29}, "moment_of_the_cell_μB": 1.43, "wavenumbers_cm-1": "50 55 66 90 103 119 131 175 179 224 235 248 260 284 287 324 374 447 631 683 696", "to_the_nearest_spectators_Å": ["F3–F(l) 2.91", "F5–F(l) 2.91", "F3–F(l) 2.94"], "structure_Å": "Mo1 0.00 0.00 3.29; F2 1.20 1.22 3.92; F3 -1.08 -1.01 1.96; F4 0.22 -1.47 4.39; F5 -0.51 1.46 1.77; F6 1.47 -0.77 2.02; F7 -1.54 0.51 4.20; Mo(s) -0.88 -1.05 -0.18; Mo(s) -1.88 1.61 -0.06; Mo(s) 0.76 1.62 -0.08; Mo(s) 1.91 -1.03 -0.04; F(l) -1.47 -3.86 1.51; F(l) -1.28 4.26 1.57; F(l) -3.34 0.77 1.34"}, "run_times": ["a search for a fragment's layers with the learned potential PET-MAD (90 atoms): 5,253 s on 16 vCPUs (AMD EPYC).", "anneals by molecular dynamics, and relaxations with a learned potential, and not DFT (76 atoms): 202 s on one shared H100.", "relaxations with a learned potential, and not DFT, 2 runs (76 to 83 atoms): 2 s each on one shared H100.", "rev-vdW-DF2 relaxation of a slab in our DFT code, 10 runs (76 to 83 atoms): 44 to 735 s each on 16 vCPUs (AMD EPYC, Intel Xeon).", "rev-vdW-DF2 single point on a slab in our DFT code, with a search for lower electronic states, 4 runs (76 to 83 atoms): 30 to 1,211 s each on 16 vCPUs (AMD EPYC, Intel Xeon).", "a search for a fragment's poses with the learned potential PET-MAD (71 atoms): 204 s on 16 vCPUs (AMD EPYC).", "a search for a fragment's poses among spectators with the learned potential PET-MAD (83 atoms): 585 s on 16 vCPUs (Intel Xeon).", "r²SCAN+rVV10 single point on a slab in our DFT code, with a search for lower electronic states, 2 runs (76 to 83 atoms): 131 to 1,016 s each on 16 vCPUs (AMD EPYC).", "optB88-vdW single point on a slab in our DFT code, with a search for lower electronic states, 2 runs (76 to 83 atoms): 52 to 626 s each on 16 vCPUs (AMD EPYC, Intel Xeon).", "RPBE single point on a slab in our DFT code, with a search for lower electronic states, 2 runs (76 to 83 atoms): 64 to 1,232 s each on 16 vCPUs (AMD EPYC, Intel Xeon).", "rev-vdW-DF2 force constants of an adsorbate by finite differences in our DFT code, 2 runs (83 atoms): 635 to 761 s each on 16 vCPUs (AMD EPYC, Intel Xeon)."]}